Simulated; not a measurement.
{"formula": "C4H3AgN2O", "space_group": "P2_1/c", "property": "relaxed structure and formation energy", "method": {"name": "r²SCAN+rVV10", "program": "dft", "known_error": "On molecular and organic crystals with hydrogen in our tests, none with a Hubbard U, it put 14 formation energies 0.1 eV per atom below their measured enthalpies, and made volumes 5% too small, on average. Its competing phases and elements may have used any of our builds. Put on one zero, their energies agreed within 0.13 meV per atom in nine of ten, but about one magnetic run in fifty ended in another state."}, "notes": ["The hull is built from a list of measured and predicted phases of these elements, in the same method. Most of those were relaxed by a learned potential and then loosely by DFT, which in a few left the potential's cell as it was.", "In our tests the cohesive energies of 22 transition metals missed by 0.4 eV per atom on average, and a compound carries its elements' errors in proportion.", "The formation energy leaves out zero-point energy, which matters with so much hydrogen.", "An organic compound can lie far above the hull and still keep, since its bonds change only over high barriers.", "The groups are judged by their atoms' distances, and leave out bonds to metals.", "A label such as C1 counts that element's sites, in the structure's order.", "The formation energy is relative to fcc Ag, graphite, O₂ molecules, N₂ molecules and H₂ molecules.", "Our list of phases has no other structure of this formula, so none was compared.", "r²SCAN+rVV10 puts Cu's and Ag's filled d levels too high, so such a compound's gap is typically 0.6 to 1.1 eV too narrow, and can close."], "values": {"formation_energy_eV_per_atom": -0.121, "energy_above_hull_meV_per_atom": 249, "cohesive_energy_eV_per_atom": 4.98, "band_gap_eV": 2.69, "gap_is_direct": false, "least_direct_gap_eV": 2.99, "density_g_per_cm3": 3.13, "volume_Å3_per_atom": 9.79, "magnetic_order": "none", "covalent_groups_of_non_metals_per_formula_unit": {"C4H3N2O": 1}, "dimensions_of_bonding": 2, "is_polar": false, "nearest_neighbours_Å": {"C–H": 1.08, "C–O": 1.25, "C–N": 1.33, "Ag–N": 2.18}, "neighbours": {"Ag": "2 N at 2.18 and 2.21 Å (154° apart), 3 O (1 at 2.68, 1 at 2.82 and 1 at 3.04 Å) and 1 Ag at 3.04 Å", "C1": "1 H at 1.08 Å and 2 N at 1.33 Å (N–C–N 126°)", "C2": "1 O at 1.25 Å, 1 N at 1.38 Å and 1 C at 1.42 Å", "C3": "1 H at 1.08 Å, 1 N at 1.36 Å and 1 C at 1.36 Å (N–C–C 123°)", "C4": "1 H at 1.08 Å and 2 C at 1.36 and 1.42 Å (C–C–C 119°)", "O": "1 C at 1.25 Å and 2 Ag at 2.68 and 2.82 Å", "N1 and N2": "2 C at 1.33 to 1.38 Å (115 to 119° apart) and 1 Ag at 2.18 to 2.21 Å", "H1, H2 and H3": "1 C at 1.08 Å"}, "shortest_distances_of_other_pairs_Å": {"Ag–C": 3.02}, "lowest_mixture_of_other_formulas": [{"formula": "NH4CH2O2N", "space_group": "Ibam", "share_of_atoms": 0.5, "formation_energy_eV_per_atom": -0.731, "structure_is_from": "the Materials Project"}, {"formula": "C", "share_of_atoms": 0.318}, {"formula": "N2", "space_group": "P4_2/mnm", "share_of_atoms": 0.091, "formation_energy_eV_per_atom": -0.047, "structure_is_from": "the Materials Project"}, {"formula": "Ag", "share_of_atoms": 0.091}], "energy_above_that_mixture_meV_per_atom": 249}, "measured": ["Measured at 298 K: a = 7.576 Å, b = 5.421 Å, c = 12.571 Å and β = 117.51° (Chemistry of Materials, 2005; COD 4000609). The relaxed volume is 5.9% smaller. In the measured cell, the relaxed fractional coordinates put every atom but H within 0.29 Å of its measured place, and every H within 0.51 Å. A measured place of H is often rough, above all where it was found with X-rays, which hardly see H and put it too near the atom that it is bonded to. One C atom's nearest C in the measured crystal lies at 1.35 Å, and in the relaxed one those two lie 1.43 Å apart. One C atom's nearest N in the measured crystal lies at 1.35 Å, and in the relaxed one those two lie 1.38 Å apart. Either the calculation or the measurement may be at fault, since published coordinates are often much less sure than the cell.", "Measured: volume 10.41 Å³/atom (298 K, diffraction)."], "structure": {"cell": {"a": 7.391, "b": 5.295, "c": 12.61, "beta": 119.17}, "sites": [["Ag", "4e", 0.1308, 0.238, 0.0452], ["C", "4e", 0.1667, 0.1968, 0.8058], ["C", "4e", 0.2745, 0.6591, 0.4314], ["C", "4e", 0.3331, 0.6129, 0.2609], ["C", "4e", 0.3652, 0.7463, 0.361], ["O", "4e", 0.2679, 0.7156, 0.0138], ["N", "4e", 0.1869, 0.0796, 0.9039], ["N", "4e", 0.2254, 0.1085, 0.7282], ["H", "4e", 0.0955, 0.1185, 0.2873], ["H", "4e", 0.3883, 0.6806, 0.2008], ["H", "4e", 0.4536, 0.5795, 0.8866]], "relaxed_in": "r²SCAN+rVV10", "before_relaxation": {"source": "a measured one from the Crystallography Open Database", "space_group": "P2_1/c", "cell": {"a": 7.576, "b": 5.421, "c": 12.571, "beta": 117.51}, "sites": [["Ag", "4e", 0.1471, 0.2368, 0.0531], ["C", "4e", 0.1574, 0.2257, 0.8057], ["C", "4e", 0.2614, 0.6311, 0.4231], ["C", "4e", 0.3057, 0.5958, 0.2516], ["C", "4e", 0.3255, 0.7265, 0.3479], ["O", "4e", 0.2798, 0.7478, 0.0122], ["N", "4e", 0.1773, 0.095, 0.902], ["N", "4e", 0.2216, 0.1303, 0.7305], ["H", "4e", 0.0983, 0.1151, 0.2909], ["H", "4e", 0.3521, 0.6674, 0.2003], ["H", "4e", 0.3847, 0.6143, 0.8628]]}}, "notes_on_the_results": {"notes": ["DFT reaches this structure both by itself and after a learned potential has taken the relaxation's first steps. No distortion of lower symmetry was looked for, except any that an order of spins or orbitals brings, so the crystal may be unstable against one.", "Its volume ends 6% smaller than in the measured structure from which it began. The calculation leaves out thermal and zero-point expansion.", "Through its 3 O and 2 N, Ag shares edges with 2 Ag, and corners with 2 Ag (Ag–O–Ag 129°). That count leaves out C.", "The strongest bonds, judged by their lengths, form layers, and the shortest contact between those is H–H at 2.40 Å. Between atoms other than H it is C–N at 3.31 Å.", "The relaxed crystal is itself among the listed phases, and the Materials Project or the COD lists a sample in its space group.", "No moments survive from a start with parallel spins.", "The band gap is indirect, from the zone-boundary point k = (0.5, 0, 0) to the zone-boundary point k = (0.5, 0.5, 0). The least direct gap lies at a point near k = (0.5, 0.31, 0). Here k is in the reciprocal axes of the conventional cell."]}, "run_times": {"relaxation_and_ground_state": ["The learned potential PET-MAD, first guess at the structure, which DFT may not use (44 atoms): 20 s on 4 vCPUs (Intel Xeon).", "r²SCAN+rVV10 single point, 2 runs (44 atoms, 24 k-points, spin-polarised): 11 to 13 s each on 16 vCPUs (AMD EPYC).", "r²SCAN+rVV10 relaxation, 4 runs (44 atoms): from 16 s (18 k-points, 6 steps) to 31 s (24 k-points, 14 steps) on 16 vCPUs (AMD EPYC), summing to 85 s.", "r²SCAN+rVV10 single point with band energies, 3 runs (44 atoms, 24 k-points): from 10 s (bands at 11 k-points) to 23 s (bands at 78 k-points) on 16 vCPUs (AMD EPYC), summing to 52 s.", "Together these used 44 vCPU-minutes."]}}